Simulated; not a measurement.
{"formula": "La2Ni3P", "space_group": "Fmmm", "property": "optical response and colour of a metal", "method": {"name": "r²SCAN", "program": "dft", "known_error": "In our tests on 21 metals, its reflectance near 633 nm missed the measured one by 4 percentage points in the median, but by 19 to 28 in copper, TiN and AuAl₂, and in an earlier test by 38 in VN."}, "notes": ["The spectrum is that of independent particles, without local fields or spin–orbit coupling. The free electrons' damping isn't calculated, but taken as 0.1 eV. The transitions between bands are smeared by 0.1 eV, and their lifetimes, which would smooth peaks and dips, are left out.", "A reflectance is a flat surface's at normal incidence, and the colour is that of its mirror reflection in daylight. They and ε are means over polarisations. The film is free-standing and has that mean ε, and the sunlight is AM1.5G. The sphere is far smaller than the wavelength, and a value for a range is a mean over photon energy.", "r²SCAN misplaces the f levels of La, so the transitions from or to them are unreliable.", "The lowest plasmon is taken as the first energy at which ε₁ rises through zero with an ε₂ under 2, or under 5 if that zero is sharp. The strongest peak of energy loss can lie far higher. Over 8 eV ε₁ often grazes zero, so the plasmon can be many eV wide, and another zero could have counted. Its energy hasn't been tested against measurement."], "structure": {"cell": {"a": 8.164, "b": 8.067, "c": 13.979}, "sites": [["La", "8f", 0.25, 0.25, 0.25], ["La", "8g", 0.2421, 0, 0], ["Ni", "8i", 0, 0, 0.1719], ["Ni", "16m", 0, 0.2425, 0.4145], ["P", "8i", 0, 0, 0.3335]], "relaxed_in": "r²SCAN", "starting_structure": "a calculated one from the Alexandria database"}, "values": {"unscreened_plasma_energy_of_free_electrons_eV": 2.42, "least_unscreened_plasma_energy_over_polarisations_eV": 2.21, "polarisation_of_plasmon_and_onset": "along b", "lowest_plasmon_eV": 13.03, "interband_onset_eV": null, "reflectance_percent": {"450 nm": 53, "550 nm": 56, "633 nm": 60, "650 nm": 60}, "permittivity_at_633_nm": {"ε1": -5.9, "ε2": 20}, "interband_ε2": {"0.5 eV": 67, "0.75 eV": 43, "1 eV": 43, "1.25 eV": 36, "1.5 eV": 28, "2 eV": 19, "3 eV": 11, "5 eV": 6.6}, "plasmonic_quality_−ε1/ε2_at_633_nm": 0.3, "colour_CIELAB": {"L*": 80, "a*": 1, "b*": 3, "C*": 4}, "sunlight_absorbed_by_an_opaque_piece_percent": 41, "daylight_through_a_10_nm_film_percent": 27, "width_of_hyperbolic_range_eV": 0.0, "absorption_of_a_small_sphere_in_water_um2_per_um3": {"400 to 700 nm": 18, "700 to 1350 nm": 4.4}, "mean_interband_ε2_from_800_to_2500_nm": 41}, "ground_state": {"method": "r²SCAN", "program": "dft", "energy_above_hull_meV_per_atom": 76, "magnetic_order": "none"}, "notes_on_the_results": {"notes": ["The free electrons' plasma energy is 2.42 eV (2.5 along a, 2.6 along b and 2.2 along c). The plasmon is given for light polarised along b, where the crystal conducts best. That polarisation's ε₁ first rises through zero at 0.24 eV, but with an ε₂ of 157 that is too damped to count as a plasmon. The lowest zero that is sharp, or has little loss, is the plasmon at 13.03 eV.", "For light polarised along b, the ε₂ of the transitions between bands is already over 1 at 0.3 eV, the lowest energy that is looked at, so no onset is given. A clear window, in which it stays under 1 just above the plasmon, is looked for only where the plasmon lies under 5 eV.", "At 633 nm, by axis, ε is 0.31 + 18i along a, −9.0 + 19i along b and −9.0 + 22i along c. Depending on the polarisation, it reflects 52% along a, 64% along b and 64% along c, a contrast of 12 points.", "The absorption of a small sphere of it in water has no strong, clear peak between 0.5 and 5 eV, but rises to 65 μm² per μm³ by 5 eV. The sphere's plasmon needs ε₁ near −3.5 and a small ε₂.", "From 0.3 eV, the lowest energy that is looked at, to 2.98 eV, ε₁ is negative for one polarisation and positive for another, and that is the widest of several such stretches. But to count as hyperbolic it has to be larger in size than ε₂ in both, and no such range is 0.05 eV wide. Within that stretch it comes nearest at 0.32 eV, where ε is −30 + 54i along a, 9.6 + 139i along b and 36 + 105i along c."]}, "run_times": {"this_property": ["r²SCAN single point with independent-particle optics (12 atoms, 256 k-points, 227 bands, k·p interpolation between the k-points): 2.3 min on 4 vCPUs (AMD EPYC)."]}}